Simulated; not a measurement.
{"formula": "ScTaAl", "space_group": "P4/nmm", "property": "electric field gradients and quadrupole couplings", "method": {"name": "r²SCAN", "program": "dft", "known_error": "In our tests on 74 crystals, 83 quadrupole couplings of various elements lay typically 10% from the measured ones, and within 25% four times in five, though small ones can be far off."}, "notes": ["The gradients are for atoms at rest. Vzz is the tensor's principal value of largest size. A coupling is the size of eQVzz/h, for the isotope's tabulated quadrupole moment Q (Stone, IAEA, INDC(NDS)-0833, 2021).", "Spin–orbit coupling is left out, which can move the gradients at and beside Ta. In our tests it moved some heavy elements' by next to nothing, and Bi's in Bi₂Se₃ by over half."], "caution": "Some of these results are doubtful; see the notes after them.", "structure": {"origin_choice": 2, "cell": {"a": 3.989, "c": 7.6}, "sites": [["Sc", "2c", 0.25, 0.25, 0.3382], ["Ta", "2a", 0.75, 0.25, 0], ["Al", "2c", 0.25, 0.25, 0.7394]], "relaxed_in": "r²SCAN", "starting_structure": "a calculated one from the Alexandria database"}, "values": {"sites": {"Sc": {"Vzz_1e21_V_per_m2": -2.48, "asymmetry": 0.0, "isotope": "45Sc", "quadrupole_coupling_size_MHz": 13.2, "highest_NQR_line_MHz": 2.83}, "Ta": {"Vzz_1e21_V_per_m2": -2.87, "asymmetry": 0.0, "isotope": "181Ta", "quadrupole_coupling_size_MHz": 220, "highest_NQR_line_MHz": 47.2}, "Al": {"Vzz_1e21_V_per_m2": -1.27, "asymmetry": 0.0, "Vzz_axis": "along c (towards a neighbouring Sc)", "isotope": "27Al", "quadrupole_coupling_size_MHz": 4.49, "highest_NQR_line_MHz": 1.35}}}, "ground_state": {"method": "r²SCAN", "program": "dft", "energy_above_hull_meV_per_atom": 95, "magnetic_order": "none"}, "notes_on_the_results": {"notes": ["By Löwdin's projections, Al's p orbital along the axis of Vzz holds 1.03 electrons, and the two across it 0.87 each on average. These counts move charge from anions to cations, so they compare only between sites with like neighbours, and to about 0.03 electron. In our tests an imbalance of under 0.2 electron followed the gradient poorly.", "At Sc and Ta, a coarser mesh of k-points may change the gradient by up to a quarter, or by 0.04 × 10²¹ V/m² where it is small."]}, "run_times": {"this_property": ["r²SCAN single point with electric field gradients (6 atoms, 3,150 k-points): 9 s on 16 vCPUs (AMD EPYC).", "r²SCAN single point with electric field gradients (6 atoms, 1,452 k-points): 14 s on 4 vCPUs (Intel Xeon).", "r²SCAN single point (6 atoms, 810 k-points): 17 s on 4 vCPUs (AMD EPYC).", "Together these used 4.5 vCPU-minutes."]}}